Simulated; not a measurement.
{"formula": "CaGaGe3", "space_group": "P2_1/m", "property": "plasma frequency and Fermi velocity", "method": {"name": "r²SCAN", "program": "The DFT code and BoltzTraP2 26.3.1", "known_error": "In our tests on 28 metals, its plasma frequencies missed the measured ones by 13% in the median and were mostly too high, most of all in the magnets Fe and FeSn, at 1.7 and 2.6 times the measured."}, "notes": ["BoltzTraP2 interpolated the bands from 702 irreducible k-points. The sums over the Fermi surface are at 300 K, without spin–orbit coupling. The plasma frequency is Drude's, unscreened. All electrons are taken to have one mean free path λ, which isn't calculated. Correlations that make electrons heavier are left out."], "values": {"plasma_frequency_eV": 3.15, "rms_fermi_velocity_1e5_m_per_s": 6.5, "resistivity_times_mean_free_path_1e-16_ohm_m2": 34.0, "lowest_plasma_frequency_eV": 2.2, "highest_plasma_frequency_eV": 4.04, "resistivity_times_mean_free_path_along_best_axis_1e-16_ohm_m2": 21.4, "resistivity_times_mean_free_path_along_worst_axis_1e-16_ohm_m2": 63.6}, "structure": {"cell": {"a": 4.258, "b": 8.208, "c": 6.758, "beta": 106.62}, "sites": [["Ca", "2e", 0.0033, 0.25, 0.0062], ["Ga", "2e", 0.2923, 0.25, 0.5969], ["Ge", "2e", 0.6949, 0.25, 0.3899], ["Ge", "4f", 0.4635, 0.0034, 0.8132]], "relaxed_in": "r²SCAN", "starting_structure": "a calculated one from the Alexandria database"}, "ground_state": {"method": "r²SCAN", "program": "dft", "energy_above_hull_meV_per_atom": 112, "magnetic_order": "none"}, "notes_on_the_results": {"notes": ["The plasma frequency is 4.04 eV at 2° from the normal to the bc plane, 2.93 at 2° from c and 2.20 along b, with a root mean square of 3.15. On their own k-mesh, these sums have 0.20 states per eV and atom at the Fermi level.", "The resistivity times λ is 21.4 × 10⁻¹⁶ Ω m² at 4° from the normal to the bc plane, 38.7 at 4° from c and 63.6 along b, with a harmonic mean of 34.0."]}, "run_times": {"this_property": ["r²SCAN single point with band energies, 5 runs (10 atoms, 216 k-points): from 9 s (bands at 320 k-points) to 42 s (bands at 702 k-points) on 16 vCPUs, summing to 93 s.", "BoltzTraP2, band interpolation and Boltzmann transport, 3 runs (10 atoms): from 5 s (5 bands, 110 irreducible k-points) to 6 s (5 bands, 702 irreducible k-points) on 4 vCPUs (AMD EPYC), summing to 16 s.", "Together these used 26 vCPU-minutes."]}}